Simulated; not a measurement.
{"formula": "SnTe", "space_group": "Fm-3m", "property": "dilute substitutional solute", "of": {"solute": "Ta"}, "method": {"name": "r²SCAN+rVV10 supercell, relaxed in a fixed cell and corrected for its strain", "program": "dft", "known_error": "In pure non-magnetic metals, plain r²SCAN missed 22 measured heats of solution by 0.13 eV on average and up to 0.5, 32 changes of volume by 0.6 Å³ and up to 3.8, with transition metals' the worst, and 18 bindings with a vacancy by 0.07 eV and up to 0.2, and all three heats at saturation were 0.3 to 0.7 eV too high; no compound was checked."}, "notes": ["One atom of Ta took the place of one of Sn or Te in a supercell of 64 atoms that repeats every 12.7 Å, and the atoms were relaxed in the fixed cell. Each of two unlike sites was calculated.", "The values leave out spin–orbit coupling.", "The remaining notes are on the crystal's structure and ground state.", "The ground state's two gaps alone don't show whether spin–orbit coupling has inverted the bands."], "caution": "Some of these results are doubtful; see the notes after them.", "structure": {"cell": {"a": 6.328}, "sites": [["Sn", "4a", 0, 0, 0], ["Te", "4b", 0.5, 0.5, 0.5]], "relaxed_in": "r²SCAN+rVV10", "starting_structure": "a measured one from the Crystallography Open Database"}, "values": {"replaces": "Sn", "heat_of_solution_from_its_element_eV": 1.64, "chemical_potential_of_the_replaced_atom_for_that_heat_from_its_element_eV": -0.49, "heat_of_solution_at_saturation_eV": 2.34, "change_of_volume_Å3_per_solute_atom": -18.9, "solute_moment_μB": 1.7, "strongest_binding_with_a_neighbouring_vacancy_eV": null}, "ground_state": {"method": "r²SCAN+rVV10", "program": "dft", "energy_above_hull_meV_per_atom": 0, "magnetic_order": "none"}, "notes_on_the_results": {"notes": ["With a lone vacancy of Sn, a check fails. It seems to shift the Fermi level of so small a supercell, which can make its energy far too high. So any figure below for the binding energy is only as calculated, and doesn't count as a value.", "Its heat of solution on Sn is 1.64 eV, counted from bcc Ta (space group Im-3m). That is for the growth of the host that favours the solute most, with a chemical potential, counted from the element at 0 K, of −0.49 eV for Sn, in equilibrium with solid Sn₄Te₅ (structure by analogy). The heat would be 3.35 eV on Te, in the growth that favours each. So those differences needn't be site preferences. The Ta prefers the site of Sn to that of Te by 2.21 eV where the host is grown poorest in Sn, and the site of Sn to that of Te by 1.22 eV where it is poorest in Te. At saturation the heat on Sn is 2.34 eV, with chemical potentials, counted from the elements at 0 K, of −0.21 eV for Ta and 0.00 eV for Sn, in equilibrium with elemental Sn and solid SnTa₂Te₄ (structure by analogy). That heat depends on how stable solid SnTa₂Te₄ really is, for which only a predicted structure was used. The higher the heat at saturation, the less dissolves.", "With the Ta on Sn, relaxing moves the nearest atoms: 6 Te by 0.23 Å inwards. The Ta stays on the site, and as nearest neighbours has 6 Te at 2.94 Å. By the cell's stress and the host's bulk modulus, each atom of Ta would shrink the crystal by 18.9 Å³, or 60% of a mean atom's volume. For the fixed cell's strain, 0.02 eV has been taken off its energy there. The Ta has a moment of 1.66 μB. A real solute's may fluctuate or be screened, which this calculation can't show, and its size and heat depend on it. The cell has a net moment of 2.85 μB, along the solute's.", "On Te the Ta would change the volume by −26.2 Å³, ends 1.72 Å off the site, has next to no moment, and has 6 Sn at 2.87 to 3.15 Å and 3 Te at 3.06 Å.", "Its binding energy with a vacancy of Sn at 4.47 Å is 1.03 eV, so they attract. There the Ta, which is on Sn, moves 0.08 Å towards the empty site. That is counted from the solute and the vacancy in cells of their own, with every cell corrected for its strain. A lone vacancy takes 0.13 eV on Sn and 2.00 eV on Te, in the growth for which the heat of solution is given. Each cell is also set against the host as that relaxes once the cell's defects are undone. Against the undistorted host, the binding of 1.03 eV would be 1.06 eV. The binding of 1.03 eV is counted from cells with net moments of 1.0 μB for the pair, 0.0 for the lone vacancy and 2.8 for the lone Ta, which the real crystal may lack.", "With a vacancy of Te at 3.16 Å, one Sn moves over half way into the empty site, and the cell lies 1.25 eV under the two apart. That can part into other defects than those two, so it isn't counted as a binding, though it may be bound.", "A vacancy of Sn at 4.47 Å gains 1.03 eV beside the Ta, and alone takes only 0.13 eV in the growth for which the heat of solution is given. So by these energies, which have failed a check, the Ta would make its own vacancy, and dissolve more cheaply than the heat of solution says, which is for the lone atom.", "No site between the atoms was calculated. Each cell was relaxed again after the Ta, or a lone vacancy's neighbour, had been pushed 0.3 Å off its place, so that no symmetry could hold it. That lowered the cell's energy by 1.33 eV for the lone Ta on Te, 1.37 eV for the pair with a vacancy of Te at 3.16 Å and 0.32 eV for the lone vacancy of Te, and the results above are for those forms. A lower form may still have been missed. Zero-point motion and the entropy of vibrations are left out.", "Only the neutral solute was calculated. The host's bands only touch or overlap slightly, so the real crystal may have a gap, and a charged solute may then cost less.", "The remaining notes are on the crystal's structure and ground state.", "The ground state's bands, in r²SCAN+rVV10, touch or overlap only slightly, and that functional can close a real gap."]}, "run_times": {"this_property": ["Choice of a supercell: 4 s on 16 vCPUs (AMD EPYC).", "r²SCAN+rVV10 single point (2 atoms, 864 k-points): 3 s on 4 vCPUs (Intel Xeon 6975P-C).", "r²SCAN+rVV10 single point, 2 runs (2 atoms, 864 k-points): 5 to 7 s each on 4 vCPUs (AMD EPYC).", "r²SCAN+rVV10 single point, 26 runs: from 27 s (63 atoms, 3×3×3 k-mesh) to 3.9 min (64 atoms, 3×3×3 k-mesh, spin-polarised) on 16 vCPUs (AMD EPYC), summing to 37 min.", "r²SCAN+rVV10 relaxation in a fixed cell, 26 runs (2×2×2 k-mesh): from 17 s (63 atoms, 4 steps) to 12 min (64 atoms, spin-polarised, 31 steps) on 16 vCPUs (AMD EPYC), summing to 59 min.", "Together these used 26 vCPU-hours.", "Its runs, timed or not, include those on the perfect crystal, but not any shared ones behind its elements' energies and its competing phases."]}}